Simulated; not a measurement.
{"formula": "Y3Ni2Cu", "space_group": "P4/mmm", "property": "Bader charges", "method": {"name": "r²SCAN, with Bader's analysis of the density", "program": "our DFT code", "known_error": "In our tests on over 100 crystals, our DFT code's and VASP's mean charges of an element differed by 0.01 e in the median, and by about 0.3 e at most, in perchlorates, where our DFT code's match a calculation with all the electrons."}, "notes": ["A Bader charge is not an oxidation state: in a salt it's usually smaller, and in an alloy it also counts how the atoms share the space.", "Our own script averages the atoms' charges, and gives any maximum of the density on a bond between two like atoms of a non-metal or metalloid to those atoms.", "Electrons between the atoms, as in an electride, count as an atom's unless the density has a maximum there."], "structure": {"cell": {"a": 3.392, "c": 10.249}, "sites": [["Y", "1a", 0, 0, 0], ["Y", "2g", 0, 0, 0.3258], ["Ni", "2h", 0.5, 0.5, 0.1632], ["Cu", "1d", 0.5, 0.5, 0.5]], "relaxed_in": "r²SCAN", "starting_structure": "a calculated one from the Alexandria database"}, "values": {"mean_charges_e": {"Y": 1.5, "Ni": -1.56, "Cu": -1.37}, "mean_basin_volumes_Å3": {"Y": 16.0, "Ni": 23.1, "Cu": 23.7}}, "ground_state": {"method": "r²SCAN", "program": "our DFT code", "energy_above_hull_meV_per_atom": 52, "magnetic_order": "none"}, "run_times": {"this_property": ["Our DFT code, r²SCAN single point with Bader charges (6 atoms, 726 k-points): 40 s on 4 vCPUs (Intel Xeon)."]}}